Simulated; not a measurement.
{"formula": "YRh2Si4", "space_group": "Pnma", "property": "plasma frequency and Fermi velocity", "method": {"name": "r²SCAN", "program": "The DFT code and BoltzTraP2 26.3.1", "known_error": "In our tests on 28 metals, its plasma frequencies missed the measured ones by 13% in the median and were mostly too high, most of all in the magnets Fe and FeSn, at 1.7 and 2.6 times the measured."}, "notes": ["BoltzTraP2 interpolated the bands from 616 irreducible k-points. The sums over the Fermi surface are at 300 K, without spin–orbit coupling. The plasma frequency is Drude's, unscreened. All electrons are taken to have one mean free path λ, which isn't calculated. Correlations that make electrons heavier are left out."], "values": {"plasma_frequency_eV": 3.34, "rms_fermi_velocity_1e5_m_per_s": 6.24, "resistivity_times_mean_free_path_1e-16_ohm_m2": 28.0, "lowest_plasma_frequency_eV": 1.75, "highest_plasma_frequency_eV": 5.07, "resistivity_times_mean_free_path_along_best_axis_1e-16_ohm_m2": 12.5, "resistivity_times_mean_free_path_along_worst_axis_1e-16_ohm_m2": 95.4}, "structure": {"cell": {"a": 16.489, "b": 4.113, "c": 6.402}, "sites": [["Y", "4c", 0.1412, 0.25, 0.0029], ["Rh", "4c", 0.2119, 0.25, 0.4822], ["Rh", "4c", 0.4673, 0.25, 0.2474], ["Si", "4c", 0.0646, 0.25, 0.5387], ["Si", "4c", 0.3052, 0.25, 0.7803], ["Si", "4c", 0.3189, 0.25, 0.1842], ["Si", "4c", 0.4681, 0.25, 0.635]], "relaxed_in": "r²SCAN", "starting_structure": "a calculated one from the Alexandria database"}, "ground_state": {"method": "r²SCAN", "program": "dft", "energy_above_hull_meV_per_atom": 82, "magnetic_order": "none"}, "notes_on_the_results": {"notes": ["The plasma frequency is 5.07 eV along b, 2.19 along c and 1.75 along a, with a root mean square of 3.34. On their own k-mesh, these sums have 0.17 states per eV and atom at the Fermi level.", "The resistivity times λ is 12.5 × 10⁻¹⁶ Ω m² along b, 61.0 along c and 95.4 along a, with a harmonic mean of 28.0."]}, "run_times": {"this_property": ["r²SCAN single point with band energies, 7 runs (28 atoms, 100 k-points): from 35 s (bands at 42 k-points) to 2.1 min (bands at 320 k-points) on 16 vCPUs, summing to 7.9 min.", "BoltzTraP2, band interpolation and Boltzmann transport, 4 runs (28 atoms, 10 bands): from 3 s (100 irreducible k-points) to 5 s (616 irreducible k-points) on 4 vCPUs (AMD EPYC), summing to 16 s.", "Together these used 2.1 vCPU-hours."]}}